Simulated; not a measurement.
{"formula": "MnPt2Zn8", "space_group": "Immm", "property": "magnetic moments under pressure", "method": {"name": "r²SCAN, from cells of slightly less and more volume with the shape and atoms relaxed, at 0 K", "program": "dft", "known_error": "In our tests of r²SCAN on three strongly magnetic metals, the net moment's fall with pressure was within 12% of the measured one in two of them, but three times too small in YFe₂, and in 29 crystals whose d ln m/d ln V was 1 or more, another meta-GGA found no magnetic order in half, and typically differed by a factor of two in the rest."}, "notes": ["The values leave out spin–orbit coupling.", "The remaining notes are on the crystal's structure and ground state.", "r²SCAN can give a metal moments that are too large, or that the real one lacks, and can choose the wrong order."], "structure": {"cell": {"a": 4.289, "b": 7.106, "c": 10.477}, "sites": [["Mn", "2a", 0, 0, 0], ["Pt", "4i", 0, 0, 0.278], ["Zn", "4h", 0, 0.1837, 0.5], ["Zn", "4j", 0.5, 0, 0.1386], ["Zn", "8l", 0, 0.3081, 0.1425]], "relaxed_in": "r²SCAN", "starting_structure": "a calculated one from the Alexandria database"}, "values": {"log_moment_slope_with_log_volume": 0.67, "hydrostatic_bulk_modulus_GPa": 116}, "ground_state": {"method": "r²SCAN", "program": "dft", "energy_above_hull_meV_per_atom": 42, "magnetic_order": "antiferromagnetic"}, "notes_on_the_results": {"notes": ["With 2% less and more volume (steps of 0.02 in ln V), and the shape and atoms relaxed, in the same magnetic order, the pressure changes by +2.44 and −2.19 GPa, which is a bulk modulus of 116 GPa. Each 1% of volume changes a by 0.24%, b by 0.51% and c by 0.25%.", "The integral of the spin density's size, which is 0.43 μB per atom, changes by −1.36% when squeezed and by +1.30% when stretched, so d ln m/d ln V is 0.67."]}, "run_times": {"this_property": ["r²SCAN relaxation in a fixed cell, 6 runs (22 atoms, 288 k-points, spin-polarised): from 61 s (2 steps) to 2.0 min (4 steps) on 16 vCPUs (Intel Xeon), summing to 9.2 min."]}}